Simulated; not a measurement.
{"formula": "Sn3Se2S2", "space_group": "C2/m", "property": "refractive index and optical absorption", "method": {"name": "r²SCAN+rVV10 by independent particles, moved to HSE06's gap, without excitons, local fields, phonons or spin–orbit coupling", "program": "dft", "known_error": "In our tests on 54 crystals with direct gaps over 1.2 eV, it missed the refractive index measured below the gap by 3% on average, while Abbe numbers were about a quarter too high, and absorption near the edge was often only half the measured."}, "notes": ["Local fields would lower the index and the absorption most for light polarised perpendicular to its layers. In our tests on four layered semiconductors, that index less the one within the layers was 0.2 to 0.6 too high, so a large birefringence may be half the real one, and a small one many times too small or of the wrong sign.", "Coordinates of k are in the reciprocal axes of the conventional cell."], "caution": "The crystal's structure or ground state is in some doubt; see the notes after the results.", "values": {"refractive_index_at_long_wavelengths": 3.83, "electronic_permittivity": 14.7, "refractive_index_at_589_nm": 3.49, "refractive_index_at_589_nm_by_polarisation": {"at 40° from c": 3.21, "along b": 3.63, "at 25° from a": 3.67}, "birefringence_at_long_wavelengths": 0.425, "birefringence_at_589_nm": 0.467, "abbe_number": null, "onset_of_direct_absorption_at_1_per_μm_eV": 0.71, "onset_above_band_gap_eV": 0.02, "onset_of_direct_absorption_at_10_per_μm_eV": 1.31, "direct_absorption_at_589_nm_per_μm": 25, "efficiency_of_an_ideal_solar_cell_0.5_μm_thick_by_direct_absorption_percent": 22.7}, "structure": {"cell": {"a": 15.03, "b": 3.884, "c": 6.374, "beta": 105.11}, "sites": [["Sn", "2a", 0, 0, 0], ["Sn", "4i", 0.2492, 0, 0.2623], ["Se", "4i", 0.4203, 0, 0.72], ["S", "4i", 0.1522, 0, 0.8501]], "relaxed_in": "r²SCAN+rVV10", "starting_structure": "a calculated one from the Alexandria database"}, "ground_state": {"method": "r²SCAN+rVV10", "program": "dft", "energy_above_hull_meV_per_atom": 70, "magnetic_order": "none"}, "notes_on_the_results": {"notes": ["Every transition is moved up by 0.25 eV, which makes the least direct gap 0.71 eV, as in HSE06. That is also its band gap, to within 0.02 eV.", "The transition across r²SCAN+rVV10's least direct gap, at a point near k = (0.75, 0, −0.5), is allowed: its Kane energy 2|p|²/m is 1.31 eV, as a mean over polarisations.", "Some polarisation reaches 1 per μm at 0.71 eV, and at 1.08 eV all of them do, a spread of 0.37 eV. The first polarisation lies at 7° from c and the last at 26° from a, 86° apart.", "Up to 8 eV, the mean ε₂, smoothed by 0.1 eV, has peaks of 11 at 1.8 eV and 16 at 3.5 eV.", "Light of 589 nm lies above the direct gap, so the index there is the real part of a complex one, which we haven't tested and which can change fast with the wavelength. The mean index doesn't rise from 656 nm to 486, where it is 3.67 and 3.49, so it has no Abbe number.", "Sunlight (AM1.5G) offers 60.8 mA/cm² above the band gap of 0.70 eV, of which a film 500 nm thick on a mirror, with no reflection at its front, absorbs 58.9. With only the radiative loss of a perfect absorber with that gap, a film's efficiency would be 22.7%.", "The onsets share the error of HSE06's gap. In our tests on 27 semiconductors to which it gave under 1 eV, HSE06 missed the measured gap by 0.2 eV on average.", "The remaining notes are on the crystal's structure and ground state.", "The crystal's relaxation moved far from the starting structure.", "Another structure of this formula, one from Alexandria in space group C2/m too but with its atoms arranged differently, lies 26 meV per atom below the crystal.", "In r²SCAN+rVV10, a gap as narrow as this crystal's is often half the real one, or less."]}, "run_times": {"this_property": ["HSE06 single point with band energies (7 atoms, 135 k-points, bands at 11 k-points): 26 s on 16 vCPUs (AMD EPYC).", "r²SCAN+rVV10 single point with independent-particle optics (7 atoms, 200 k-points, 100-point k-mesh for the optics, 77 bands, k·p interpolation between the k-points): 39 s on 4 vCPUs (AMD EPYC).", "r²SCAN+rVV10 single point with independent-particle optics (7 atoms, 200 k-points, 1 k-point for the optics, 10 empty bands): 24 s on 4 vCPUs (AMD EPYC).", "Together these used 11 vCPU-minutes."]}}